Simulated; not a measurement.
{"formula": "Tl2AsCl5", "space_group": "I4mm", "property": "relaxed structure and formation energy", "method": {"name": "r²SCAN+rVV10", "program": "our DFT code"}, "notes": ["A learned potential took the relaxation's first steps, and DFT finished it. No distortion of lower symmetry was looked for, except any that an order of spins or orbitals brings, so the crystal may be unstable against one.", "The values with spin–orbit coupling rest on a further run, with no atom moved. All the others leave it out. In our tests on six compounds, our DFT code and VASP differed by 0.01 eV per atom on average in the coupling's effect on the formation energy.", "The hull is built from a list of measured and predicted phases of these elements, in the same method. Most of those were relaxed by a learned potential and then loosely by DFT, which in a few left the potential's cell as it was.", "Without spin–orbit coupling, which lowers free atoms of Tl, Pb, Bi and Po, the cohesive energy is too high.", "A label such as Cl1 counts that element's sites, in the structure's order.", "The formation energy is relative to hcp Tl, grey As and Cl₂ molecules.", "Our list of phases has no other structure of this formula, so none was compared.", "Without spin–orbit coupling, the gap in r²SCAN+rVV10 of a halide of Tl or Pb is typically about 10% too narrow."], "structure": {"cell": {"a": 7.293, "c": 8.517}, "sites": [["Tl", "4b", 0, 0.5, 0], ["As", "2a", 0, 0, 0.2463], ["Cl", "2a", 0, 0, 0.5021], ["Cl", "8c", 0.2419, 0.2419, 0.2476]], "relaxed_in": "r²SCAN+rVV10", "before_relaxation": {"source": "a calculated one from the Alexandria database", "space_group": "I4mm", "cell": {"a": 7.56, "c": 8.835}, "sites": [["Tl", "4b", 0, 0.5, 0], ["As", "2a", 0, 0, 0.2394], ["Cl", "2a", 0, 0, 0.4897], ["Cl", "8c", 0.235, 0.235, 0.2312]]}}, "values": {"formation_energy_eV_per_atom": -1.044, "energy_above_hull_meV_per_atom": 25, "cohesive_energy_eV_per_atom": 2.83, "band_gap_eV": 3.28, "gap_is_direct": false, "least_direct_gap_eV": 3.5, "density_g_per_cm3": 4.85, "volume_Å3_per_atom": 28.31, "magnetic_order": "none", "formation_energy_with_spin_orbit_eV_per_atom": -0.996, "band_gap_with_spin_orbit_eV": 3.21, "least_direct_gap_with_spin_orbit_eV": 3.21, "dimensions_of_bonding": 3, "is_polar": true, "nearest_neighbours_Å": {"As–Cl": 2.18, "Tl–Cl": 3.33}, "neighbours": {"Tl": "10 Cl (4 at 3.33, 4 at 3.36 and 2 at 3.65 Å)", "As": "5 Cl (1 at 2.18 and 4 at 2.49 Å) [AsCl₅ square pyramid]", "Cl1": "1 As at 2.18 Å and 4 Tl at 3.65 Å", "Cl2": "1 As at 2.49 Å and 4 Tl (2 at 3.33 and 2 at 3.36 Å)"}, "lowest_mixture_of_other_formulas": [{"formula": "Tl3As2Cl9", "space_group": "P321", "share_of_atoms": 0.875, "formation_energy_eV_per_atom": -1.048, "structure_is_by_analogy": true}, {"formula": "TlCl", "space_group": "Pm-3m", "share_of_atoms": 0.125, "formation_energy_eV_per_atom": -1.214, "structure_is_from": "the Materials Project"}], "energy_above_that_mixture_meV_per_atom": 25}, "notes_on_the_results": {"notes": ["Through its 10 Cl, Tl shares faces with 6 Tl and 2 As, edges with 2 As, and corners with 10 Tl. Through its 5 Cl, As shares faces with 4 Tl, and edges with 4 Tl.", "No moments survive from a start with parallel spins.", "The band gap is indirect, from the zone-boundary point k = (0, 0, 1) to the zone-boundary point k = (0.5, 0, 0.5). The least direct gap lies at the zone-boundary point k = (0.5, 0, 0.5). Here k is in the reciprocal axes of the conventional cell."], "on_the_method": {"known_error": "On compounds with a large volume per atom in our tests, it missed measured formation enthalpies by 0.06 eV per atom and volumes by 1.7% on average. Its competing phases and elements may have used any of our builds. Put on one zero, their energies agreed within 0.13 meV per atom in nine of ten, but about one magnetic run in fifty ended in another state."}}, "run_times": {"relaxation_and_ground_state": ["The learned potential PET-MAD, first guess at the structure, which DFT may not use (8 atoms): 14 s on 4 vCPUs (Intel Xeon).", "Our DFT code, r²SCAN+rVV10 single point, 2 runs (8 atoms): 6 s (3×3×3 k-mesh) and 10 s (45 k-points, spin-polarised) on 4 vCPUs.", "Our DFT code, r²SCAN+rVV10 relaxation (8 atoms, 45 k-points, 8 steps): 17 s on 4 vCPUs (Intel Xeon).", "Our DFT code, r²SCAN+rVV10 relaxation (8 atoms, 192 k-points, 2 steps): 5 s on 16 vCPUs (AMD EPYC).", "Our DFT code, r²SCAN+rVV10 single point with band energies, 2 runs (8 atoms, 75 k-points): 4 s (bands at 8 k-points) and 6 s (bands at 35 k-points) on 4 vCPUs (AMD EPYC).", "Our DFT code, r²SCAN+rVV10+SOC single point with band energies (8 atoms, 3×3×3 k-mesh, bands at 8 k-points): 14 s on 4 vCPUs (Intel Xeon).", "Together these used 6.1 vCPU-minutes."]}}